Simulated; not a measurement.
{"material": "amorphous Ge₃₂As₂₄Te₄₄", "family": "selector and phase-change alloys", "design": {"base": "Te", "second": "As", "second_percent": 24, "third": "Ge", "third_percent": 32, "fourth": null, "fourth_percent": 0}, "nominal_atomic_percent": {"As": 24.0, "Ge": 32.0, "Te": 44.0}, "method": "A learned potential (a NEP) cooled 6 melts of about 100 atoms (starting temperature 1200 K) at 0.7 K/ps, under 0.3 GPa, and another, PET-MAD, annealed them. r²SCAN+rVV10 then relaxed each glass's atoms and volume at 0 K. The melts were cooled under a load, which was chosen to bring six trial glasses near their measured densities. So fast a quench leaves more disorder than a real glass has, and the composition may really crystallise or unmix. The cells were relaxed in r²SCAN+rVV10 at one k-point, without spin, first by VASP and then more tightly by our DFT code, which moved a cell's atoms by up to 0.18 Å. The density, the neighbours, the spectrum and HSE06's levels are our DFT code's, of the cells as it left them. The moduli, the formation energy and any dielectric constant are VASP's, of the cells as VASP had left them. A cell counts as relaxed if no force is over 0.15 eV/Å. A learned potential proposes how the ions follow a strain or a field, and directions in which it slides are pinned. That can leave one cell's modulus a fifth too high. The moduli are Voigt's averages, an upper bound. Neighbours are counted within 0.4 Å of the sum of their covalent radii but not across four-membered rings, and their means are over the atoms. The mean bond length averages each kind of bond's median. The formation energy is from the elements' crystals and molecules, whose runs had their own cutoff and k-meshes, with no correction. The electrons' responses are plain r²SCAN's. The spectrum is our DFT code's, of independent electrons on a 2×2×2 mesh, with the empty bands raised by HSE06's shift. Tauc's line is fitted where α is 100,000 to 400,000 per cm. The index is at 1550 nm, from that spectrum alone. The index leaves out the defects' absorption, below the Tauc gap or under 0.25 eV in r²SCAN. A nearly gapless cell's index can be a fifth from the others'. In plain r²SCAN the mean gap of the cells is 0.38 eV at Γ, but 0.25 eV on the spectrum's mesh, so a gap at Γ can overstate a cell's band gap.", "check_against_measurements": {"summary": "Against measurements on chalcogenide films and glasses, this method's mean error, and its root-mean-square error in a change, were: density 3% low and 4% (32 cases, and 1 with no value); Young's modulus 14% low and 20% (32 cases); index 7% high and 11% (18 cases); dielectric constant κ 4% high and 24% (8 cases, and 2 with no value); Tauc gap 22% low and 29% (27 cases). Over amorphous materials of all sorts, they were 1% high and 2% for 50 bond lengths, and 1% high and 13% for 53 coordination numbers. Between like materials the Tauc gap did no better than predicting no change. There were too few cases to judge dielectric constant κ. No formation energy or thermal conductivity was compared. The check didn't have our DFT code's relaxation, spectra and levels, so the errors with those are untested.", "properties": {"density": {"bar": "met", "least_change_taken_as_resolved": "10%"}, "Young's modulus": {"bar": "missed, with an error in a change of 20%, against a bar of 13% and 44% for predicting no change", "least_change_taken_as_resolved": "22%"}, "refractive index": {"bar": "missed, with an error in a change of 11%, against a bar of 3.5% and 22% for predicting no change", "least_change_taken_as_resolved": "13%"}, "mean bond length": {"bar": "missed, with an error in a change of 2.7% among films, against a bar of 2% and 22% for predicting no change", "least_change_taken_as_resolved": "4%"}, "mean coordination number": {"bar": "missed, with an error in a change of 13% (15% among films), against a bar of 10% and 69% for predicting no change", "least_change_taken_as_resolved": "17%"}}, "failed": {"Tauc gap, between like materials": "an error in a change of 29%, against a bar of 9% and 24% for predicting no change"}}, "density_g_per_cm3": {"mean": 5.332, "standard_error": 0.03, "cells": 6}, "youngs_modulus_gpa": null, "refractive_index": {"mean": 4.357, "standard_error": 0.029, "cells": 6}, "static_dielectric_constant": {"mean": 21.274, "standard_error": 1.716, "cells": 2}, "tauc_gap_ev": {"mean": 0.534, "standard_error": 0.036, "cells": 6}, "mean_coordination": {"mean": 2.903, "standard_error": 0.017, "cells": 6}, "mean_bond_length_angstrom": {"mean": 2.603, "standard_error": 0.007, "cells": 6}, "formation_energy_ev_per_atom": {"mean": 0.072, "standard_error": 0.002, "cells": 6}, "reuss_lower_bound_on_youngs_modulus_gpa": null, "neighbours": {"As": {"As": {"number": 1.222, "median_distance_angstrom": 2.483}, "Ge": {"number": 1.16, "median_distance_angstrom": 2.488}, "Te": {"number": 0.674, "median_distance_angstrom": 2.641}}, "Ge": {"As": {"number": 0.87, "median_distance_angstrom": 2.488}, "Ge": {"number": 0.396, "median_distance_angstrom": 2.528}, "Te": {"number": 2.443, "median_distance_angstrom": 2.658}}, "Te": {"As": {"number": 0.367, "median_distance_angstrom": 2.641}, "Ge": {"number": 1.777, "median_distance_angstrom": 2.658}, "Te": {"number": 0.091, "median_distance_angstrom": 2.846}}}, "spectrum": {"note": "Near and below the gap it includes the defect states that so fast a quench leaves. There one cell's transition can dominate, and so coarse a mesh can exaggerate it. Points that those lowest transitions dominate are left out.", "photon_energy_ev": [1.0, 1.5, 2.0, 2.5, 3.0, 3.5], "epsilon_2": [6.243, 10.611, 13.045, 14.304, 14.586, 14.625]}, "each_cells_hse06_gap_between_levels_at_gamma_ev": [0.739, 0.431, 0.839, 0.492, 0.732, 0.421], "hse06_shift_of_the_spectrum_ev": 0.286, "each_cells_refractive_index": [4.247, 4.412, 4.372, 4.377, 4.439, 4.392], "notes_on_the_results": {"why_null": "Values of youngs_modulus_gpa and reuss_lower_bound_on_youngs_modulus_gpa that aren't known to be sound are left out.", "remarks": ["Cell 2 gave no response to a field. As VASP had left it, its gap in r²SCAN is under 0.25 eV, which is too narrow for a finite field.", "Cell 4 gave no response to a field. As VASP had left it, its gap in r²SCAN is under 0.25 eV on the spectrum's finer mesh, which is too narrow for a finite field, and its response is left out.", "HSE06's highest filled and lowest empty levels at Γ may be a defect's.", "HSE06's shift is how much further apart it puts the six levels on each side of the gap, on average, than r²SCAN does.", "Tauc's line is fitted to the cells' mean r²SCAN spectrum of independent electrons, raised by HSE06's shift, where α is 100,000 to 400,000 cm⁻¹.", "The cells that have a spectrum have a mean density of 5.332 g/cm³.", "These cells' mean spectrum absorbs at the index's wavelength (α is about 50,000 cm⁻¹), so that figure is the real part."]}, "run_times": ["melt and quench on a learned NEP in LAMMPS, and an anneal on PET-MAD-S 1.6, 6 runs (100 atoms): 793 to 1,106 s each on 4 vCPUs (AMD EPYC, Intel Xeon).", "r²SCAN+rVV10 relaxation in our DFT code, 6 runs (100 atoms): 136 to 225 s each on 8 vCPUs (Intel Xeon).", "r²SCAN optical spectrum and HSE06 levels in our DFT code, 6 runs (100 atoms): 122 to 176 s each on 16 vCPUs (AMD EPYC, Intel Xeon)."]}